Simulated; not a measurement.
{"formula": "Na4SeO5", "space_group": "P-1", "property": "effective masses", "method": {"name": "r²SCAN without spin–orbit coupling or phonons, as the bare bands' conductivity masses, averaged over each edge's carriers at 300 K", "program": "The DFT code and BoltzTraP2 26.3.1", "known_error": "We have no test on bands as narrow as its holes', whose masses depend strongly on the functional, and whose real carriers often hop as small polarons, while in our tests the electrons' masses of 12 semiconductors were 8% off HSE06's."}, "notes": ["A carrier's mass is the harmonic mean over directions.", "The distance to the next band is the least at one k-point, among the states within 0.1 eV of the edge.", "A density-of-states mass gives the effective density of states at 300 K, and can lie under the conductivity mass where a band isn't parabolic.", "Values are capped at 50 mₑ. A heavier mass is only rough, and the interpolation's noise can make it far too light.", "Coordinates of k are in the reciprocal axes of the conventional cell.", "The remaining notes are on the crystal's structure and ground state.", "The gap in r²SCAN is typically 20 to 30% too narrow, by our tests."], "caution": "The crystal's structure or ground state is in some doubt; see the notes after the results.", "structure": {"cell": {"a": 5.561, "b": 9.82, "c": 9.828, "alpha": 113.35, "beta": 96.34, "gamma": 95.92}, "sites": [["Na", "1a", 0, 0, 0], ["Na", "1h", 0.5, 0.5, 0.5], ["Na", "2i", 0.0015, 0.3982, 0.6009], ["Na", "2i", 0.0064, 0.8083, 0.2002], ["Na", "2i", 0.2372, 0.5497, 0.9358], ["Na", "2i", 0.2482, 0.9422, 0.5432], ["Na", "2i", 0.2687, 0.3581, 0.1544], ["Na", "2i", 0.2791, 0.1643, 0.3622], ["Na", "2i", 0.4949, 0.9009, 0.0956], ["Se", "2i", 0.2139, 0.7797, 0.755], ["Se", "2i", 0.484, 0.2952, 0.7335], ["O", "2i", 0.0523, 0.3511, 0.3422], ["O", "2i", 0.1186, 0.9464, 0.7719], ["O", "2i", 0.1355, 0.7738, 0.9263], ["O", "2i", 0.208, 0.6088, 0.1907], ["O", "2i", 0.2097, 0.1906, 0.6035], ["O", "2i", 0.3257, 0.7288, 0.5839], ["O", "2i", 0.3825, 0.318, 0.8982], ["O", "2i", 0.4001, 0.8773, 0.3167], ["O", "2i", 0.412, 0.4539, 0.7081], ["O", "2i", 0.4773, 0.157, 0.1521]], "relaxed_in": "r²SCAN", "starting_structure": "a calculated one from the Materials Project"}, "values": {"electron_mass_mₑ": 0.59, "electron_masses_by_direction_mₑ": {"at 23° from the normal to the bc plane": 0.57, "at 12° from the normal to the ac plane": 0.59, "at 5° from [10−1]": 0.61}, "electron_density_of_states_mass_mₑ": 0.57, "effective_density_of_conduction_states_at_300_K_per_cm3": 1.1e+19, "conduction_bottom_at": "Γ", "distance_to_the_next_conduction_band_eV": 0.99, "hole_mass_mₑ": 49, "hole_masses_by_direction_mₑ": {"at 5° from a": 21, "at 7° from [011]": "over 50", "at 4° from [01−1]": "over 50"}, "hole_density_of_states_mass_mₑ": 25, "effective_density_of_valence_states_at_300_K_per_cm3": 3e+21, "valence_top_at": "near k = (−0.53, 0.15, 0.28)", "distance_to_the_next_valence_band_eV": 0.0}, "ground_state": {"method": "r²SCAN", "program": "dft", "energy_above_hull_meV_per_atom": 0, "magnetic_order": "none"}, "notes_on_the_results": {"notes": ["Holes, whose edge lies at a point near k = (−0.53, 0.15, 0.28): 20.6 mₑ at 5° from a, 140 at 7° from [011] and 170 at 4° from [01−1], with a harmonic mean of 48.6. Their density-of-states mass, with all bands and valleys, is 24.5 mₑ. At the edge's own wavevector, the next band lies 0.03 eV lower. Among the states within 0.1 eV of the edge, that vertical distance falls to zero.", "The remaining notes are on the crystal's structure and ground state.", "Learned potentials relaxed some other structures of this formula and put them higher, and DFT didn't calculate them, so one may still be lower."]}, "run_times": {"this_property": ["r²SCAN single point with band energies, 6 runs (40 atoms, 24 k-points): from 8 s (bands at 1 k-point) to 1.9 min (bands at 320 k-points) on 16 vCPUs (AMD EPYC), summing to 5.4 min.", "BoltzTraP2, band interpolation and Boltzmann transport (40 atoms, 5 bands, 497 irreducible k-points): 5 s on 4 vCPUs (AMD EPYC).", "Together these used 87 vCPU-minutes."]}}